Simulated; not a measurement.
{"formula": "Nb2O5", "space_group": "C2/m", "property": "point defect", "of": {"defect": "Ti on Nb's site"}, "method": {"name": "DD-RSH-CAM supercell at one k-point, with the atoms relaxed from where r²SCAN left them after a search in PBEsol, and corrected for its size", "program": "VASP 6.6.1, with our DFT code for the band gap and the permittivities, and pydefect 0.10.1 for the correction", "known_error": "Four deep acceptors' levels were 0.4 to 1.2 eV deeper than measured; those tests had no relaxation in the hybrid."}, "notes": ["Charges from +3 to −1 were calculated, in a supercell of 63 atoms whose images lie 9.5 Å apart. There, at one mean-value k-point, away from Γ, VASP relaxed 38 defect structures with PBEsol, and then, with r²SCAN, the best at each charge that the defect held. A relaxation stops, often at its first step in the second functional, once it is predicted to gain under 4 meV more in the first or 8 meV in the second, and that gain is counted. One that runs out of steps may have up to 50 meV left. The size correction (after Kumagai and Oba) uses a static permittivity of 12 to 27 by axis.", "The remaining notes are on the crystal's structure and ground state.", "The gap in r²SCAN is typically 20 to 30% too narrow, by our tests."], "caution": "Some of these results are doubtful; see the notes after them.", "values": {"stable_charges": null, "transition_levels": null}, "structure": {"cell": {"a": 12.895, "b": 3.824, "c": 3.983, "beta": 90.7}, "sites": [["Nb", "4i", 0.1463, 0, 0.0664], ["O", "2a", 0, 0, 0], ["O", "4i", 0.1487, 0, 0.512], ["O", "4i", 0.3152, 0, 0.996]], "relaxed_in": "r²SCAN", "starting_structure": "a calculated one from the Materials Project"}, "ground_state": {"method": "r²SCAN", "program": "our DFT code", "energy_above_hull_meV_per_atom": 8, "magnetic_order": "none"}, "notes_on_the_results": {"notes": ["VASP then relaxed the perfect cell and five of the defect's structures in DD-RSH-CAM, on the same lattice. The perfect cell's atoms moved by up to 0.05 Å, which gained 0.28 eV, and the defect's structures were given the same moves beforehand. The valence-band top is the perfect cell's highest level, moved by r²SCAN's step from its k-point to the true top. The gap of 5.03 eV is DD-RSH-CAM's by our DFT code on r²SCAN's structure, plus the 0.16 eV by which relaxing widened it at the cell's k-point. DD-RSH-CAM's share of exact exchange falls from 100% at short range to 21% at long range, which is the inverse of the crystal's electronic permittivity, and is half way between at 0.4 Å. Where a band edge is made of d levels whose shell isn't full, DD-RSH-CAM's gap can be far too wide: by 1 to 3 eV in the monoxides from MnO to NiO (Liu et al., 2020, J. Phys.: Condens. Matter 32, 015502). In our tests it is 0.7 eV too wide in TiO₂, whose shell is empty, and in LiCoO₂, whose cobalt has no moment, it is 6.5 eV where HSE06 gives 4.2.", "With r²SCAN, VASP also ran the states that are stable or nearly so in a larger supercell, of 140 atoms whose images lie 12.9 Å apart, but not every run there finished and came to rest. So they all keep the first cell's energies.", "Its levels in DD-RSH-CAM aren't settled, since not every run finished soundly.", "Counting from the valence-band top, the study from r²SCAN's energies, in HSE06's gap of 3.7 eV, has (+2/+1) at 1.10 eV; (+1/−1) at 1.24 eV. That puts (+2/+1) 2.62 eV and (+1/−1) 2.48 eV below HSE06's conduction-band bottom.", "These further numbers aren't settled. By DD-RSH-CAM's own states, at +2, +1, 0 and −1, (+2/+1) lies 2.20 eV above the valence-band top, (+1/0) lies 2.21 eV above the valence-band top and (0/−1) lies 2.29 eV above the valence-band top.", "The remaining notes are on the crystal's structure and ground state.", "The crystal lies 8 meV per atom above another structure of this formula, a measured one (COD 1528678) in space group C2/c."]}, "run_times": {"this_property": ["Our DFT code, r²SCAN DFPT permittivity and Born charges with their ground state (7 atoms, 100 k-points, further k-points of its own for the field's response): 14 s on 16 vCPUs (AMD EPYC).", "Our DFT code, RPA@r²SCAN dielectric matrix at one q-point with its ground state (7 atoms, 6 k-points, 881 empty bands, 150 eV screening cutoff): 12 s on 4 vCPUs (AMD EPYC).", "Our DFT code, DD-RSH-CAM single point (7 atoms, 100 k-points): 22 s on 16 vCPUs (AMD EPYC).", "Our DFT code, DD-RSH-CAM's screened stand-in single point with band energies (7 atoms, 100 k-points, bands at 3 k-points): 26 s on 16 vCPUs (AMD EPYC).", "Our DFT code, r²SCAN single point (7 atoms, 100 k-points): 2 s on 4 vCPUs (AMD EPYC 9R45).", "Our DFT code, HSE06 single point with band energies (7 atoms, 100 k-points, bands at 3 k-points): 19 s on 16 vCPUs (AMD EPYC).", "Our DFT code, r²SCAN single point with band energies (7 atoms, 192 k-points, bands at 4 k-points): 5 s on 4 vCPUs (Intel Xeon Platinum 8488C).", "Our DFT code, r²SCAN DFPT Γ-point phonons, permittivity and Born charges with their ground state (7 atoms, 100 k-points, further k-points of its own for the field's response): 43 s on 4 vCPUs (Intel Xeon 6975P-C).", "pydefect, finite-size charge corrections, 45 runs: 2 s each on 4 vCPUs, summing to 90 s.", "Its runs, timed or not, include those on the perfect crystal, and the semilocal search for the defect's structures."]}}